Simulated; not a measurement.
{"property": "adsorption energy", "adsorbate": "CN", "adsorbate_name": "cyano radical", "adsorbate_formula": "CN", "surface": "α-cristobalite SiO₂(101) with 4.9 single silanols per nm²", "series": ["Adsorption of CN on the metals, nitrides and oxides that meet in selective deposition, changing the surface"], "definition": "The energy of the slab with one adsorbate, less those of the relaxed clean slab and the free adsorbate, so that a negative one means binding. It has no zero-point, thermal or spin–orbit term.", "method": "Plane-wave PAW DFT, with a dipole correction and Gaussian smearing of 0.01 eV, extrapolated to none. r²SCAN+rVV10 relaxed the slabs at a cutoff of 570 eV with the Γ point. rev-vdW-DF2, RPBE-D3, HSE06-D3 and ωB97M-V are self-consistent single points on those structures, at 510 eV (570 for ωB97M-V). D3 is the dftd3 library's, with zero damping for RPBE and Becke–Johnson damping for HSE06. The free adsorbate is in a box, at Γ. The DFT code's cutoffs are the middle of a smooth edge, and its single points have its search for lower electronic states. Its runs with the adsorbate are spin-polarised, with the total moment held.", "slab": "The slab was cut from the bulk crystal, with two sheets of tetrahedra. Its lowest layers are held at the bulk's places, and their cut bonds are capped with H. Its top was annealed with the learned potential PET-MAD-S 1.6, and r²SCAN+rVV10 then chose among several forms. Its cell has 64 O, 32 Si and 16 H, and one adsorbate on one side, which is 0.61 per nm².", "search": "The learned potential PET-MAD with D3 proposed poses from 80 starts and 24 further moves, and a second search proposed other sites for a product. DFT took a few steps in 11 trials, and went on to relax 5. The search was for the whole molecule, and didn't look for its reactions, whose products may lie much lower. Starts were put in contact, so a barrier may lie between the gas and a structure here.", "known_errors": "Against 14 measured energies of small molecules on hydroxylated silica, r²SCAN+rVV10 failed our check. It missed them by 0.51 eV on average (95% of their mean), mostly binding too strongly, and changes between like cases by 0.30 eV (326%). The other methods' errors in the energies were 83% in rev-vdW-DF2, 78% in RPBE-D3, 101% in HSE06-D3 and 93% in ωB97M-V. All but one of those cases set a powder against the best site of a small patch of glass, which has deep hollows and strained Si. They leave out additions across a Si–O bond, by a rule made after the first results. On quartz, the one crystal, r²SCAN+rVV10's error was 5%. None of those adsorbates was a radical or a reactive fragment. In 76 adsorptions of molecules on silicon and, less often, its oxide and nitride, mostly weak ones, the mean differences from our values corrected to CCSD(T) were 8% (0.05 eV) for r²SCAN+rVV10, 10% for rev-vdW-DF2, 12% for ωB97M-V, 15% for RPBE-D3 and 17% for HSE06-D3. In 70 random cases, two searches that were at least as thorough as this one differed by over 0.05 eV in five (by up to 1.2 eV, or about 50%), and in a sixth only one of them found a minimum with the molecule whole. So a lower structure is missed in a few per cent or more. In 25 cases, 1.3 to 2 times the area moved the energy by 0.02 eV on average (1%), and 0.19 at most. In 27 cases on nine crystalline faces, a slab half as thick again moved it by 0.01 eV on average (1%) and 0.08 at most, but on rutile TiO₂(110) the thickness moved it by up to 0.3 eV (12%).", "adsorption_energy_eV": {"r²SCAN+rVV10": -0.61, "rev-vdW-DF2": -0.61, "RPBE-D3": -0.49, "HSE06-D3": -0.62, "ωB97M-V": -0.56}, "agreement": "The 5 functionals agree on the sign. They span 0.13 eV, or 21% of r²SCAN+rVV10's value.", "lower_product_from_another_start": {"about": "So in r²SCAN+rVV10 the whole adsorbate is at best metastable. The barrier to this wasn't calculated and may be high, and other products may lie lower.", "binding": "It has become CHNO (with OH from the slab, bonded to the surface's Si). Within the slab 1 Si–O bond opened.", "energy_from_the_same_zero_eV": {"r²SCAN+rVV10": -1.73, "rev-vdW-DF2": -1.66, "RPBE-D3": -1.45, "HSE06-D3": -1.88, "ωB97M-V": -1.62}}, "in_r²SCAN+rVV10": {"geometry": {"about": "A bond here is a distance within 0.4 Å of the sum of two covalent radii, or 0.3 Å with H, and a partial one within about 0.7 Å.", "binding": "Its C is near enough to the surface's O for a long or partial bond. It accepts 1 hydrogen bond.", "bonds_to_the_surface": {"adsorbate C to surface O (which had bonds to 1 H and 1 Si)": {"ang": [2.13]}}, "hydrogen_bonds_ang": [{"surface O–H···N": 1.77}], "height_of_its_lowest_N_over_the_outermost_O_ang": 1.35, "its_most_changed_bonds_free_and_adsorbed_ang": {"C–N": [[1.163, 1.16]]}, "largest_move_in_the_slab_but_for_H_ang": {"O": 0.34}, "shortest_distance_to_its_periodic_images_ang": 11.93}, "parts_of_the_energy_eV": {"straining_the_slab": 0.28, "straining_the_adsorbate": 0.0, "joining_the_two_in_those_shapes": -0.89}, "rVV10's_term_within_the_whole_eV": -0.09, "bader_charges_e": {"net_on_the_adsorbate's_atoms": -0.18, "at_its_closest_bonds_before_and_after": {"adsorbate C": [1.08, 1.14], "surface O (which had bonds to 1 H and 1 Si)": [-1.45, -1.29]}}, "dipole_of_the_free_adsorbate_debye": 1.45, "shift_of_the_vacuum_level_on_adsorption_eV": 0.19, "moments_muB": {"free_adsorbate": 1.0, "clean_slab": 0.0, "slab_with_the_adsorbate": 1.0, "of_which_on_the_adsorbate_by_hirshfeld": 0.72}, "vibrations": {"about": "Harmonic and unscaled. The slab is fixed. Modes against the surface are rough, and those under 100 cm⁻¹ aren't listed.", "free_per_cm": [2148], "adsorbed_per_cm": [2164, 313, 165, 133, 105], "change_of_zero_point_energy_on_adsorption_eV": 0.05}, "other_relaxed_structures": [{"binding": "Its C is near enough to the surface's O for a long or partial bond. It accepts 2 hydrogen bonds.", "closest_bonds": ["adsorbate C to surface O (which had bonds to 1 H and 1 Si), 2.07 Å"], "energy_from_the_same_zero_eV": -0.61}], "structure": {"about": "In Å, from the slab's nearest atom, with z along the outward normal.", "cell_ang": [[12.857, 0.0, 0.0], [-2.052, 12.692, 0.0], [0.0, 0.0, 25.0]], "adsorbate": ["C 2.11 -1.77 0.79", "N 1.29 -0.95 0.76"], "nearest_atoms_of_the_slab": ["H 0.00 0.00 0.00", "O 3.30 -2.89 -0.57", "H 2.85 -3.75 -0.52", "H -0.43 -2.45 -0.62", "O -0.72 0.35 -0.57", "Si 3.41 -2.17 -2.06", "O 2.06 -1.36 -2.39", "O -0.25 -3.35 -0.88", "Si -0.36 1.02 -2.00", "O 4.66 -1.17 -1.97"]}}, "orbital_levels_from_the_vacuum_eV": {"about": "A thin slab's edges differ from a thick crystal's, and may be those of either face. An empty level within 1.2 eV of the vacuum is left out.", "r²SCAN+rVV10": {"clean_slab_over_the_whole_zone": {"highest_filled": -8.31, "lowest_empty": -1.59}, "free_adsorbate": {"highest_filled": -9.65, "lowest_empty": -7.04}, "with_the_adsorbate_on_the_mesh": {"highest_filled": -8.18, "lowest_empty": -5.71, "shares_of_those_on_the_adsorbate": [0.5, 0.71]}}, "HSE06": {"clean_slab_over_the_whole_zone": {"highest_filled": -9.17, "lowest_empty": -1.4}, "free_adsorbate": {"highest_filled": -10.42, "lowest_empty": -6.79}, "with_the_adsorbate_on_the_mesh": {"highest_filled": -9.02, "lowest_empty": -5.45, "shares_of_those_on_the_adsorbate": [0.53, 0.72]}}}, "runs_below": "They are those on the slab with its adsorbate, and any that ran out of memory. The references' had like inputs, and are left out with their warnings. The first steps were stopped after six on purpose, which the DFT code can call a failure.", "run_times": ["search for poses with the learned potential PET-MAD-S 1.6.0 and D3 (114 atoms): 771 s on 16 vCPUs (Intel Xeon).", "r²SCAN+rVV10 first steps from several poses in the DFT code, 3 runs (114 atoms): 169 to 1,096 s each on 8 vCPUs (AMD EPYC, Intel Xeon).", "r²SCAN+rVV10 relaxation, 5 runs (114 atoms): 182 to 761 s each on 8 vCPUs (AMD EPYC, Intel Xeon).", "relaxations with a learned potential, and not DFT (114 atoms): 31 s on one shared H100.", "r²SCAN+rVV10 forces at displaced structures, for vibrations, in the DFT code (114 atoms): 706 s on 8 vCPUs (AMD EPYC).", "r²SCAN+rVV10 single point, 3 runs (114 atoms): 106 to 292 s each on 8 vCPUs (AMD EPYC, Intel Xeon).", "rev-vdW-DF2 and RPBE single points, 2 runs (114 atoms): 204 to 262 s each on 8 vCPUs (AMD EPYC).", "HSE06 single point, 2 runs (114 atoms): 26 to 33 s each on one H200.", "ωB97M-V single point, 2 runs (114 atoms): 40 to 50 s each on one H200."]}